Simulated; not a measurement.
{"formula": "C32H20Co2N2O8", "space_group": "C2/m", "property": "effective masses", "method": {"name": "r²SCAN+rVV10 without spin–orbit coupling or phonons, as the bare bands' conductivity masses, averaged over each edge's carriers at 300 K", "program": "The DFT code and BoltzTraP2 26.3.1"}, "notes": ["A carrier's mass is the harmonic mean over directions.", "The distance to the next band is the least at one k-point, among the states within 0.1 eV of the edge.", "A density-of-states mass gives the effective density of states at 300 K, and can lie under the conductivity mass where a band isn't parabolic.", "Values are capped at 50 mₑ. A heavier mass is only rough, and the interpolation's noise can make it far too light.", "Coordinates of k are in the reciprocal axes of the conventional cell.", "The remaining notes are on the crystal's structure and ground state.", "The gap in r²SCAN+rVV10 is typically 20 to 30% too narrow, by our tests."], "caution": "Some of these results are doubtful; see the notes after them.", "values": {"electron_mass_mₑ": 4.8, "electron_masses_by_direction_mₑ": {"at 11° from c": 2.5, "at 11° from the normal to the bc plane": 5.8, "along b": 16}, "electron_mass_within_layers_mₑ": 3.5, "electron_density_of_states_mass_mₑ": 3.6, "effective_density_of_conduction_states_at_300_K_per_cm3": 1.7e+20, "conduction_bottom_at": "Γ", "distance_to_the_next_conduction_band_eV": 0.32, "hole_mass_mₑ": 21, "hole_masses_by_direction_mₑ": {"along [101]": 7.0, "at 15° from [10−1]": "over 50", "along b": "over 50"}, "hole_mass_within_layers_mₑ": 14, "hole_density_of_states_mass_mₑ": 24, "effective_density_of_valence_states_at_300_K_per_cm3": 3e+21, "valence_top_at": "Γ", "distance_to_the_next_valence_band_eV": 0.0}, "structure": {"cell": {"a": 7.279, "b": 20.285, "c": 9.33, "beta": 112.45}, "sites": [["N", "4i", 0.1409, 0, 0.1533], ["H", "4i", 0.0996, 0, 0.7807], ["H", "4i", 0.3517, 0, 0.0555], ["H", "8j", 0.0429, 0.231, 0.1172], ["H", "8j", 0.0625, 0.3943, 0.1081], ["H", "8j", 0.1859, 0.2223, 0.3989], ["H", "8j", 0.2284, 0.3297, 0.9641], ["Co", "4i", 0.3684, 0, 0.3831], ["C", "4i", 0.0546, 0, 0.8789], ["C", "4i", 0.1936, 0, 0.0305], ["C", "8j", 0.0333, 0.2016, 0.8257], ["C", "8j", 0.0448, 0.1606, 0.5855], ["C", "8j", 0.0472, 0.1974, 0.3345], ["C", "8j", 0.1727, 0.4163, 0.4019], ["C", "8j", 0.1981, 0.3675, 0.1688], ["C", "8j", 0.2089, 0.1685, 0.9102], ["C", "8j", 0.223, 0.128, 0.6698], ["O", "8j", 0.0007, 0.4347, 0.6863], ["O", "8j", 0.2397, 0.0649, 0.4592]], "relaxed_in": "r²SCAN+rVV10", "starting_structure": "a measured one from the Crystallography Open Database"}, "ground_state": {"method": "r²SCAN+rVV10", "program": "dft", "energy_above_hull_meV_per_atom": 205, "magnetic_order": "none"}, "notes_on_the_results": {"notes": ["Holes, whose edge lies at Γ: 7.05 mₑ along [101], 990 at 15° from [10−1] and over 1100 along b, with a harmonic mean of 20.9. Within the layers the mass runs from 7.05 mₑ along [101] to 990 at 15° from [10−1], with a harmonic mean of 14.0, or 12.4 with the heavier counted as 50. Their density-of-states mass, with all bands and valleys, is 24.2 mₑ. At the edge's own wavevector, the next band lies 0.01 eV lower. Among the states within 0.1 eV of the edge, that vertical distance falls to zero.", "With spin–orbit coupling the valence top is at a point near k = (0.5, 0.25, −0.5), so the holes' masses may differ from these.", "The gap of these bands, 1.58 eV, is well under HSE06's with spin–orbit coupling, 2.79, but HSE06 can overstate the gaps of such compounds, so either may be the nearer.", "A check of the slopes at some points suggests that the interpolation makes the holes about 11% too heavy.", "The remaining notes are on the crystal's structure and ground state.", "Its volume ends 7% smaller than in the measured structure from which it began. The calculation leaves out thermal and zero-point expansion.", "The crystal's relaxation began in space group P-1 with 64 atoms in the primitive cell, and ended within 0.03 Å of the higher symmetry of space group C2/m."], "on_the_method": {"known_error": "We have no test on bands as narrow as its electrons' and holes', whose masses depend strongly on the functional, and whose real carriers often hop as small polarons."}}, "run_times": {"this_property": ["r²SCAN+rVV10 single point with band energies, 4 runs (64 atoms, 18 k-points): from 25 s (bands at 50 k-points) to 68 s (bands at 320 k-points) on 16 vCPUs (AMD EPYC), summing to 3.4 min.", "BoltzTraP2, band interpolation and Boltzmann transport (64 atoms, 6 bands, 315 irreducible k-points): 3 s on 4 vCPUs (AMD EPYC).", "Together these used 55 vCPU-minutes."]}}